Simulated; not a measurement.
{"formula": "Y10C3Bi4", "space_group": "I4/mmm", "property": "electric field gradients and quadrupole couplings", "method": {"name": "r²SCAN+rVV10", "program": "dft", "known_error": "In our tests on 74 crystals, 83 quadrupole couplings of various elements lay typically 10% from the measured ones, and within 25% four times in five, though small ones can be far off."}, "notes": ["The gradients are for atoms at rest. Vzz is the tensor's principal value of largest size. A coupling is the size of eQVzz/h, for the isotope's tabulated quadrupole moment Q (Stone, IAEA, INDC(NDS)-0833, 2021, and for Bi arXiv:2503.19488). A site's number counts its element's sites in the structure's order. The gradients are calculated with harder PAW data than usual, which can change the gradients at elements other than Bi by about a tenth.", "Spin–orbit coupling is left out, which can move the gradients at and beside Bi. In our tests it moved some heavy elements' by next to nothing, and Bi's in Bi₂Se₃ by over half."], "structure": {"cell": {"a": 4.867, "c": 35.378}, "sites": [["Y", "4c", 0, 0.5, 0], ["Y", "4e", 0, 0, 0.069], ["Y", "4e", 0, 0, 0.2076], ["Y", "8g", 0, 0.5, 0.1369], ["C", "2a", 0, 0, 0], ["C", "4e", 0, 0, 0.14], ["Bi", "4e", 0, 0, 0.2984], ["Bi", "4e", 0, 0, 0.4313]], "relaxed_in": "r²SCAN+rVV10", "starting_structure": "a calculated one from the Alexandria database"}, "values": {"sites": {"Y1": {"Vzz_1e21_V_per_m2": -26.3, "asymmetry": 0.01}, "Y2": {"Vzz_1e21_V_per_m2": -24.3, "asymmetry": 0.0}, "Y3": {"Vzz_1e21_V_per_m2": -14.2, "asymmetry": 0.0}, "Y4": {"Vzz_1e21_V_per_m2": -24.9, "asymmetry": 0.02}, "C1": {"Vzz_1e21_V_per_m2": -0.07, "asymmetry": 0.0}, "C2": {"Vzz_1e21_V_per_m2": 0.16, "asymmetry": 0.0}, "Bi1": {"Vzz_1e21_V_per_m2": -15.1, "asymmetry": 0.0, "Vzz_axis": "along c (towards a neighbouring Y)", "isotope": "209Bi", "quadrupole_coupling_size_MHz": 154, "highest_NQR_line_MHz": 25.6}, "Bi2": {"Vzz_1e21_V_per_m2": -1.87, "asymmetry": 0.0, "Vzz_axis": "along c", "isotope": "209Bi", "quadrupole_coupling_size_MHz": 19.1, "highest_NQR_line_MHz": 3.18}}}, "ground_state": {"method": "r²SCAN+rVV10", "program": "dft", "energy_above_hull_meV_per_atom": 11, "magnetic_order": "none"}, "notes_on_the_results": {"notes": ["By Löwdin's projections, Bi1's p orbital along the axis of Vzz holds 1.35 electrons, and the two across it 1.30 each on average; Bi2's p orbital along the axis of Vzz holds 1.26 electrons, and the two across it 1.26 each on average. These counts move charge from anions to cations, so they compare only between sites with like neighbours, and to about 0.03 electron. In our tests an imbalance of under 0.2 electron followed the gradient poorly.", "At Y1, Y2, Y3, Y4, C1 and C2, a coarser mesh of k-points may change the gradient by up to a quarter, or by 0.04 × 10²¹ V/m² where it is small."]}, "run_times": {"this_property": ["r²SCAN+rVV10 single point with electric field gradients, 2 runs (17 atoms, 800 eV cutoff): 27 s (200 k-points) and 50 s (484 k-points) on 16 vCPUs (AMD EPYC).", "r²SCAN+rVV10 single point (17 atoms, 200 k-points): 18 s on 16 vCPUs (AMD EPYC).", "Together these used 25 vCPU-minutes."]}}